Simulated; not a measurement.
{"material": "amorphous In₄₇Zn₂₇Sn₂₆ oxide", "family": "amorphous oxide semiconductors", "design": {"base": "In", "second": "Sn", "second_percent": 26, "third": "Zn", "third_percent": 27, "fourth": null, "fourth_percent": 0}, "nominal_atomic_percent": {"In": 18.84, "O": 59.92, "Sn": 10.42, "Zn": 10.82}, "method": "One cell of this glass, which learned potentials quenched from the melt and DFT then relaxed. One cell's values scatter about the glass's. Springs kept the hot anions from pairing. So fast a quench leaves more disorder than a real glass has, and the composition may really crystallise or unmix. VASP then calculated the cells in r²SCAN+rVV10 at one k-point, without spin. A cell counts as relaxed if no force is over 0.15 eV/Å. A learned potential proposes how the ions follow a strain or a field, and directions in which it slides are pinned. That can leave one cell's modulus a fifth too high. The moduli are Voigt's averages, an upper bound. Neighbours are counted within 1.32 times the cation's usual distance to its three nearest anions, and their means are over the cations. The mean bond length averages each kind of bond's median. The formation energy is from the elements' crystals and molecules, whose runs had their own cutoff and k-meshes, with no correction. The electrons' responses are plain r²SCAN's. ε∞ is from our DFT code, by perturbation theory on a 3×3×3 mesh, with the cells as VASP had relaxed them. The ions' part of κ is VASP's, with Born charges from a finite field at one k-point. The spectrum is VASP's, of independent electrons on a 3×3×3 mesh, with the empty bands raised by HSE06's shift. Tauc's line is fitted where α is 30,000 to 200,000 per cm, and no gap is given where it ends well below the cells' lowest transitions. The index is at 633 nm, from our DFT code's ε∞, with that spectrum's dispersion.", "check_against_measurements": {"summary": "Against measurements on dense films and bulk glasses of oxides and oxynitrides, this method's mean error, and its root-mean-square error in a change, were: density 1% low and 5% (45 cases); Young's modulus 18% low and 21% (29 cases); index 1% high and 3% (34 cases); dielectric constant κ 3% low and 37% (76 cases); Tauc gap 13% low and 23% (31 cases, and 1 with no value). Over amorphous materials of all sorts, they were 1% high and 2% for 50 bond lengths, and 1% high and 13% for 53 coordination numbers. No formation energy or thermal conductivity was compared. Those cases had ε∞ from VASP's finite field at one k-point, so the index and κ with our DFT code's ε∞ haven't been compared with measurements.", "properties": {"density": {"bar": "met", "least_change_taken_as_resolved": "12%"}, "Young's modulus": {"bar": "missed, with an error in a change of 21% (23% among films), against a bar of 11% and 64% for predicting no change", "least_change_taken_as_resolved": "26%"}, "refractive index": {"bar": "missed, with an error in a change of 4.1% among films, against a bar of 3.5% and 19% for predicting no change", "least_change_taken_as_resolved": "7%"}, "dielectric constant κ": {"bar": "missed, with an error in a change of 37% (45% among films), against a bar of 15% and 90% for predicting no change", "least_change_taken_as_resolved": "57%"}, "mean bond length": {"bar": "missed, with an error in a change of 2.7% among films, against a bar of 2% and 22% for predicting no change", "least_change_taken_as_resolved": "4%"}, "mean coordination number": {"bar": "missed, with an error in a change of 13% (15% among films), against a bar of 10% and 69% for predicting no change", "least_change_taken_as_resolved": "17%"}}}, "atoms_in_the_cell": {"In": 18, "O": 58, "Sn": 10, "Zn": 11}, "density_g_per_cm3": 6.632, "youngs_modulus_gpa": 108.608, "mean_coordination": 5.308, "mean_bond_length_angstrom": 2.1, "formation_energy_ev_per_atom": -1.721, "static_dielectric_constant": 15.814, "refractive_index": 2.208, "bulk_modulus_gpa": 100.782, "shear_modulus_gpa": 41.127, "electronic_dielectric_constant": 4.531, "hse06_gap_between_levels_at_gamma_ev": 2.056, "failures": [], "structure_from_the_learned_potential": {"cubic_cell_side_angstrom": 10.725, "positions_angstrom": {"In": [[4.896, 9.134, 10.333], [7.945, 9.272, 0.823], [8.522, 2.201, 1.038], [7.523, 8.694, 4.414], [2.774, 6.614, 6.572], [6.522, 5.477, 5.874], [5.397, 0.652, 2.024], [2.033, 9.379, 8.002], [9.056, 3.439, 6.936], [8.544, 0.984, 3.676], [0.067, 8.659, 3.331], [2.983, 1.075, 10.498], [4.665, 4.203, 8.184], [1.401, 3.714, 7.761], [9.986, 6.168, 1.446], [6.591, 6.379, 9.488], [3.352, 10.285, 4.901], [10.045, 6.258, 5.403]], "O": [[6.688, 4.976, 7.947], [6.975, 8.384, 6.461], [6.547, 6.814, 4.203], [0.286, 4.432, 5.955], [10.125, 4.158, 0.577], [2.233, 9.153, 3.644], [4.37, 2.236, 0.979], [1.204, 7.069, 2.284], [2.646, 5.341, 8.329], [6.356, 7.723, 0.453], [7.498, 2.172, 7.415], [10.044, 10.343, 7.181], [9.886, 5.336, 3.428], [5.371, 7.914, 8.691], [4.943, 0.265, 6.232], [2.029, 0.127, 6.471], [3.864, 10.33, 8.769], [6.248, 5.047, 1.91], [0.086, 2.113, 7.454], [7.159, 3.195, 10.453], [10.474, 10.657, 4.053], [0.416, 7.079, 10.506], [1.85, 6.274, 4.781], [0.797, 9.606, 1.481], [6.0, 3.329, 5.164], [1.395, 3.991, 2.753], [8.579, 6.138, 10.14], [1.376, 2.136, 4.578], [4.489, 5.432, 6.301], [9.432, 2.231, 5.188], [9.073, 7.95, 2.048], [2.586, 5.081, 0.891], [7.422, 10.718, 5.016], [3.942, 7.148, 2.467], [9.522, 8.168, 4.876], [3.895, 4.142, 3.473], [3.618, 8.598, 6.464], [6.957, 2.036, 2.573], [4.878, 5.246, 10.023], [6.393, 0.024, 0.109], [9.873, 2.366, 2.604], [5.027, 2.147, 8.869], [4.129, 1.009, 3.656], [1.71, 1.707, 1.431], [3.794, 10.189, 1.109], [9.112, 7.22, 7.381], [6.928, 10.313, 8.226], [8.446, 4.95, 5.692], [8.943, 0.165, 1.699], [3.263, 2.99, 6.941], [9.081, 8.989, 9.632], [1.108, 7.543, 7.683], [10.172, 4.611, 8.492], [1.885, 2.767, 9.679], [8.917, 1.467, 9.804], [3.067, 8.024, 10.554], [1.202, 10.512, 9.567], [6.417, 9.108, 2.632]], "Sn": [[0.271, 0.898, 5.786], [8.536, 9.155, 7.63], [10.661, 3.563, 4.077], [1.308, 3.569, 0.713], [2.584, 8.599, 1.722], [2.567, 5.654, 2.979], [6.919, 1.444, 9.201], [5.94, 6.994, 2.322], [5.368, 9.306, 7.274], [10.235, 6.62, 8.856]], "Zn": [[2.827, 2.345, 3.092], [6.029, 3.704, 3.276], [6.486, 1.531, 5.845], [0.269, 0.657, 2.192], [5.332, 3.834, 0.551], [3.045, 6.162, 10.091], [3.829, 1.254, 7.533], [4.012, 3.694, 5.323], [0.145, 9.07, 10.497], [8.725, 4.211, 9.826], [10.427, 0.813, 8.869]]}}, "structure_relaxed_by_dft": {"cubic_cell_side_angstrom": 10.706, "positions_angstrom": {"In": [[4.887, 9.116, 10.31], [7.938, 9.262, 0.813], [8.522, 2.215, 1.035], [7.526, 8.679, 4.388], [2.767, 6.596, 6.552], [6.524, 5.485, 5.873], [5.406, 0.626, 2.038], [2.036, 9.349, 8.003], [9.02, 3.428, 6.929], [8.526, 0.99, 3.676], [0.076, 8.64, 3.335], [2.992, 1.081, 10.477], [4.657, 4.187, 8.171], [1.394, 3.709, 7.751], [9.95, 6.16, 1.445], [6.577, 6.362, 9.475], [3.351, 10.273, 4.893], [10.048, 6.245, 5.393]], "O": [[6.696, 4.948, 7.944], [6.947, 8.358, 6.433], [6.538, 6.811, 4.188], [0.315, 4.427, 5.944], [10.084, 4.132, 0.572], [2.237, 9.15, 3.632], [4.357, 2.225, 1.012], [1.199, 7.059, 2.27], [2.636, 5.335, 8.306], [6.35, 7.717, 0.45], [7.481, 2.144, 7.411], [10.031, 10.318, 7.168], [9.871, 5.325, 3.419], [5.357, 7.883, 8.67], [4.935, 0.263, 6.221], [2.033, 0.125, 6.475], [3.871, 10.297, 8.742], [6.244, 5.043, 1.9], [0.081, 2.109, 7.447], [7.13, 3.18, 10.441], [10.447, 10.632, 4.057], [0.414, 7.055, 10.495], [1.838, 6.276, 4.759], [0.788, 9.585, 1.48], [5.995, 3.332, 5.164], [1.398, 3.984, 2.746], [8.558, 6.132, 10.142], [1.388, 2.119, 4.57], [4.492, 5.432, 6.29], [9.412, 2.233, 5.184], [9.025, 7.935, 2.071], [2.583, 5.066, 0.878], [7.419, 10.688, 5.021], [3.938, 7.139, 2.439], [9.515, 8.154, 4.885], [3.899, 4.145, 3.459], [3.61, 8.57, 6.441], [6.95, 2.036, 2.568], [4.863, 5.237, 10.002], [6.381, 0.028, 0.107], [9.865, 2.365, 2.605], [4.993, 2.133, 8.867], [4.144, 1.014, 3.661], [1.704, 1.698, 1.413], [3.788, 10.173, 1.107], [9.069, 7.203, 7.371], [6.911, 10.279, 8.222], [8.444, 4.95, 5.686], [8.924, 0.17, 1.697], [3.251, 2.989, 6.92], [9.069, 8.97, 9.608], [1.092, 7.531, 7.66], [10.146, 4.606, 8.474], [1.901, 2.776, 9.655], [8.896, 1.452, 9.794], [3.045, 8.023, 10.508], [1.217, 10.506, 9.555], [6.382, 9.129, 2.63]], "Sn": [[0.274, 0.895, 5.782], [8.512, 9.139, 7.601], [10.655, 3.553, 4.074], [1.293, 3.562, 0.709], [2.578, 8.589, 1.707], [2.563, 5.647, 2.962], [6.893, 1.433, 9.198], [5.934, 6.986, 2.31], [5.353, 9.283, 7.259], [10.204, 6.616, 8.843]], "Zn": [[2.849, 2.337, 3.055], [6.022, 3.688, 3.267], [6.464, 1.529, 5.835], [0.273, 0.652, 2.189], [5.302, 3.831, 0.562], [3.032, 6.156, 10.064], [3.794, 1.249, 7.506], [4.006, 3.689, 5.307], [0.153, 9.061, 10.471], [8.678, 4.206, 9.791], [10.408, 0.81, 8.86]]}}, "run_times": ["r²SCAN response to a field in our DFT code, 4 runs (95 to 97 atoms): 28 to 34 s each on one H100."]}